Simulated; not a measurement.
{"formula": "C20H12N2O8", "space_group": "P-1", "property": "Bader charges", "method": {"name": "r²SCAN+rVV10, with Bader's analysis of the density", "program": "our DFT code", "known_error": "In our tests on over 100 crystals, our DFT code's and VASP's mean charges of an element differed by 0.01 e in the median, and by about 0.3 e at most, in perchlorates, where our DFT code's match a calculation with all the electrons."}, "notes": ["Sites are numbered by element in the order of the structure's list, and are given only where an element's atoms differ by 0.05 e or more.", "A Bader charge is not an oxidation state: in a salt it's usually smaller, and in an alloy it also counts how the atoms share the space.", "Our own script averages the atoms' charges, and gives any maximum of the density on a bond between two like atoms of a non-metal or metalloid to those atoms."], "caution": "The crystal's structure or ground state is in some doubt; see the notes after the results.", "structure": {"cell": {"a": 3.637, "b": 9.936, "c": 12.37, "alpha": 67.54, "beta": 83.63, "gamma": 84.48}, "sites": [["C", "2i", 0.0184, 0.2378, 0.2673], ["C", "2i", 0.0351, 0.6615, 0.3217], ["C", "2i", 0.0471, 0.025, 0.448], ["C", "2i", 0.1078, 0.7325, 0.1909], ["C", "2i", 0.1129, 0.3028, 0.1491], ["C", "2i", 0.1418, 0.092, 0.3265], ["C", "2i", 0.2762, 0.5383, 0.3192], ["C", "2i", 0.3582, 0.6037, 0.1944], ["C", "2i", 0.3534, 0.0165, 0.2631], ["C", "2i", 0.4365, 0.088, 0.1442], ["H", "2i", 0.0283, 0.4147, 0.0987], ["H", "2i", 0.1494, 0.702, 0.6864], ["H", "2i", 0.2712, 0.3842, 0.4787], ["H", "2i", 0.397, 0.9628, 0.9096], ["H", "2i", 0.3882, 0.2889, 0.0018], ["H", "2i", 0.4568, 0.9045, 0.3067], ["O", "2i", 0.006, 0.8453, 0.1131], ["O", "2i", 0.1554, 0.3013, 0.6031], ["O", "2i", 0.3968, 0.4142, 0.3945], ["O", "2i", 0.4434, 0.4303, 0.8813], ["N", "2i", 0.3168, 0.2277, 0.0914]], "relaxed_in": "r²SCAN+rVV10", "starting_structure": "a measured one from the Crystallography Open Database"}, "values": {"mean_charges_e": {"C": 0.45, "H": 0.32, "O": -1.25, "N": -1.38}, "charges_of_unlike_sites_e": {"C1": 0.03, "C2": 0.91, "C3": -0.14, "C4": 0.99, "C5": 0.49, "C6": 0.09, "C7": 0.66, "C8": 0.91, "C9": 0.03, "C10": 0.5, "H1": 0.16, "H2": 0.15, "H3": 0.67, "H4": 0.2, "H5": 0.56, "H6": 0.16}, "mean_basin_volumes_Å3": {"C": 9.2, "H": 4.1, "O": 17.9, "N": 13.4}}, "ground_state": {"method": "r²SCAN+rVV10", "program": "our DFT code", "energy_above_hull_meV_per_atom": 343, "magnetic_order": "none"}, "notes_on_the_results": {"notes": ["The remaining notes are on the crystal's structure and ground state.", "Its volume ends 6% smaller than in the measured structure from which it began. The calculation leaves out thermal and zero-point expansion.", "In our tests on crystals of molecules, so narrow a gap in r²SCAN+rVV10 was typically 25 to 40% narrower than HSE06's, which may itself be too narrow."]}, "run_times": {"this_property": ["Our DFT code, r²SCAN+rVV10 single point with Bader charges (42 atoms, 108 k-points): 40 s on 16 vCPUs (AMD EPYC)."]}}